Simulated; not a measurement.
{"formula": "CsRbNbI6", "space_group": "C2", "property": "effective masses", "method": {"name": "r²SCAN+rVV10 without spin–orbit coupling or phonons, as the bare bands' conductivity masses, averaged over each edge's carriers at 300 K", "program": "The DFT code and BoltzTraP2 26.3.1", "known_error": "We have no test on magnets or on bands as narrow as its holes', whose masses depend strongly on the functional, and whose real carriers often hop as small polarons."}, "notes": ["A carrier's mass is the harmonic mean over directions.", "The distance to the next band is the least at one k-point, among the states within 0.1 eV of the edge.", "A density-of-states mass is that of one band with both spins which would hold as many carriers.", "Spin–orbit coupling on its heavy atoms can change the masses markedly.", "The moments are held in their order, which a real crystal may have lost at 300 K. Another order, even of nearly the same energy, can halve or double a heavy mass.", "Values are capped at 50 mₑ. A heavier mass is only rough, and the interpolation's noise can make it far too light.", "Coordinates of k are in the reciprocal axes of the conventional cell.", "The remaining notes are on the crystal's structure and ground state.", "Without a U, the gap in r²SCAN+rVV10 of a compound with moments on an open d shell can be several times too narrow.", "r²SCAN+rVV10 can choose the wrong magnetic order, or give one to a crystal that really has none."], "caution": "Some of these results are doubtful; see the notes after them.", "structure": {"cell": {"a": 9.246, "b": 12.143, "c": 7.682, "beta": 95.88}, "sites": [["Cs", "2a", 0, 0, 0], ["Rb", "2b", 0, 0.7514, 0.5], ["Nb", "2b", 0, 0.3298, 0.5], ["I", "4c", 0.1676, 0.4931, 0.6805], ["I", "4c", 0.1757, 0.1702, 0.684], ["I", "4c", 0.1789, 0.3261, 0.2215]], "relaxed_in": "r²SCAN+rVV10", "starting_structure": "a calculated one from the Alexandria database"}, "values": {"electron_mass_mₑ": 2.2, "electron_masses_by_direction_mₑ": {"along b": 1.6, "at 12° from [101]": 2.4, "along [10−1]": 3.2}, "electron_density_of_states_mass_mₑ": 1.2, "effective_density_of_conduction_states_at_300_K_per_cm3": 3.3e+19, "conduction_bottom_at": "Γ", "distance_to_the_next_conduction_band_of_its_spin_eV": 0.02, "distance_to_the_conduction_bottom_of_the_other_spin_eV": 0.5, "hole_mass_mₑ": 6.2, "hole_masses_by_direction_mₑ": {"along b": 3.2, "normal to the bc plane": 6.4, "along c": "over 50"}, "hole_density_of_states_mass_mₑ": 4.8, "effective_density_of_valence_states_at_300_K_per_cm3": 2.6e+20, "valence_top_at": "near k = (0.13, 0, 0.25)", "distance_to_the_next_valence_band_of_its_spin_eV": 0.65, "distance_to_the_valence_top_of_the_other_spin_eV": 0.68}, "ground_state": {"method": "r²SCAN+rVV10", "program": "dft", "energy_above_hull_meV_per_atom": 111, "magnetic_order": "ferromagnetic", "kind_of_order_is_decided_in_this_method": false}, "notes_on_the_results": {"notes": ["Holes, whose edge lies at a point near k = (0.13, 0, 0.25): 3.24 mₑ along b, 6.37 normal to the bc plane and 57 along c, with a harmonic mean of 6.21. Their density-of-states mass, that of one band with both spins which would hold as many carriers as all their valleys do, is 4.79 mₑ. At the edge's own wavevector, the next band of its spin lies 0.72 eV lower. Among the states within 0.1 eV of the edge, that vertical distance falls to about 0.65 eV. The other spin's edge lies about 0.68 eV lower.", "The gap of these bands, 0.35 eV, is well under HSE06's, 1.28, so their edges may be other states than the real ones, or have other shapes.", "The remaining notes are on the crystal's structure and ground state.", "The crystal's relaxation began in space group P312 with 9 atoms in the primitive cell, and didn't keep that symmetry.", "The magnetic order is undecided, since the lowest states are too close to rank with confidence."]}, "run_times": {"this_property": ["r²SCAN+rVV10 single point with band energies, 6 runs (9 atoms, 84 k-points, spin-polarised): from 25 s (bands at 1 k-point) to 5.7 min (bands at 320 k-points) on 16 vCPUs, summing to 14 min.", "BoltzTraP2, band interpolation and Boltzmann transport (9 atoms, 3 bands, 551 irreducible k-points): 5 s on 4 vCPUs (AMD EPYC).", "Together these used 3.8 vCPU-hours."]}}